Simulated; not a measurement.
{"series": "Quadrupole couplings: pairs of H in oxygen vacancies in amorphous In–Ga–Zn oxides with Ga:Zn = 1:3", "what_changes": "In's share of the cations, and the rate of cooling where the members' names differ in it", "about": "These values are gathered from the members' own records, and the series may have further members that aren't given here. A pair of members is compared in the methods that have both. The methods disagree on it if two put it in opposite orders, each by more than any stated margin, and it's otherwise too close to tell if one is within that margin. Signs are counted likewise. A percentage is null where the mean size is within the margin. Agreement between methods doesn't show that they're right.", "quantities": [{"quantity": "the mean over a film of the size of ²H's C_Q at a hydroxyl's H at charge +2, in MHz", "methods_and_checks": ["Plane-wave PAW DFT in VASP 6.6.1, with the potentials In_d, Ga_d_GW, Zn, O and H, at 450 eV, in a periodic amorphous cell of about 72 metal atoms, made self-consistent at the one k-point (¼, ¼, ¼). Each run begins with a rough one in PBEsol, which in a charged cell gives a BRMIX warning, as it starts from neutral atoms. Every run is a single point at a structure that r²SCAN relaxed in our DFT code, in a cell that a learned potential had quenched. A defect's structure is a minimum from a search about one site. It needn't be the lowest there, nor its charge the stable one. The cell has one defect for about 100 O, and a uniform background cancels any charge. Its O are matched to the perfect film's by the least movement, which also names any vacant site, and a distance from the defect is from the nearest of that site and its H. r²SCAN and LAK are meta-GGAs, and HSE06 is a screened hybrid. A quadrupole coupling, as NMR sees it, is C_Q = eQV_zz/h, where V_zz is the largest principal value in size of the electric field gradient at the nucleus, with the atoms at rest and no spin. η is that tensor's asymmetry, from 0 to 1, and near 1 the sign of C_Q means little. Q is 2.85783 for ²H, −25.58 for ¹⁷O, 772 for ¹¹⁵In, 107 for ⁷¹Ga and 122 for ⁶⁷Zn, in mb (Pyykkö, Mol. Phys. 116, 1328, 2018), the last good to 8%. The cores are frozen, so their polarisation is left out. The atoms described are any H, any hydroxyl's O, the nearest metal to any H on metal and, where electrons are trapped, the nearby metal or pair of metals whose spheres gain most s electrons in r²SCAN. Beside an H, those must also match the metals that hold the electrons in our DFT code. If that leaves no O or no metal, the most changed one is added, which is that within 4 Å whose 1s level the defect moves most, up or down. In, Ga and Zn count as bonded to O within 2.65, 2.35 and 2.5 Å, and to H within 2.45, 2.2 and 2.25, and H to O within 1.3. Against PySCF's r²SCAN with all electrons in 11 small molecules, the gradients at In, Ga and Zn were on average 10 to 12% too small with the usual potentials, and 2 to 4% with semicore ones, which free the next s and p shells. With either they were about 4% too small at O, and 3% too large at H. In four cells of amorphous InGaZnO₄, semicore potentials raised In's by 10%, Ga's by 9% and Zn's by 4%. No value here is corrected for that. In five defects' cells with the usual potentials, a cutoff of 600 eV or four k-points moved an element's in r²SCAN by under 1% on average. No larger cell was tried, and no second code has repeated a film. Against seven measured couplings of Zn, Ga and O in crystalline oxides and hydroxides, r²SCAN's median miss was 20%, which misses our bar of 15%, LAK's 20% and HSE06's 18%. r²SCAN's were 20 to 26% too small at three Ga, 43% at the one Zn, and up to 17% too large at three O. With semicore potentials, which we tried afterwards, its median miss was 18%. We found none at In or H, or in a film. Sites with no such form, which can be most of them, give no value. Two sites that lead to one form count once, and a quantity is over those that have it in all its methods. The methods share their atoms, so they can agree on a difference that is only the sample's scatter."], "members": [{"member": "In:Ga:Zn = 2:1:3, cooled at 10 K/ps", "note": "Over 7 values, with a standard error of about 0.025. In 1, the form leaves a lasting rearrangement of the film.", "r²SCAN": 0.215, "LAK": 0.213, "HSE06": 0.216}, {"member": "In:Ga:Zn = 5:1:3, cooled at 10 K/ps", "note": "Over 6 values, with a standard error of about 0.019. In 1, the form leaves a lasting rearrangement of the film.", "r²SCAN": 0.218, "LAK": 0.216, "HSE06": 0.218}], "agreement": {"margin": 0.036, "all methods": {"on_each_member's_sign": {"agree": 2, "disagree": 0}, "on_each_pair's_order": {"agree": 0, "disagree": 0, "too_close_to_tell": 1}}, "LAK against r²SCAN": {"on_each_member's_sign": {"agree": 2, "disagree": 0}, "on_each_pair's_order": {"agree": 0, "disagree": 0, "too_close_to_tell": 1}, "mean_difference": -0.002, "mean_absolute_difference_as_percent_of_the_mean_size": 0.9, "mean_absolute_difference_in_changes_between_members_as_percent_of_their_mean_size": null}, "HSE06 against r²SCAN": {"on_each_member's_sign": {"agree": 2, "disagree": 0}, "on_each_pair's_order": {"agree": 0, "disagree": 0, "too_close_to_tell": 1}, "mean_difference": 0.0005, "mean_absolute_difference_as_percent_of_the_mean_size": 0.2, "mean_absolute_difference_in_changes_between_members_as_percent_of_their_mean_size": null}}}, {"quantity": "the mean over a film of the size of ²H's C_Q at an H on metal at charge +2, in MHz", "methods_and_checks": ["Plane-wave PAW DFT in VASP 6.6.1, with the potentials In_d, Ga_d_GW, Zn, O and H, at 450 eV, in a periodic amorphous cell of about 72 metal atoms, made self-consistent at the one k-point (¼, ¼, ¼). Each run begins with a rough one in PBEsol, which in a charged cell gives a BRMIX warning, as it starts from neutral atoms. Every run is a single point at a structure that r²SCAN relaxed in our DFT code, in a cell that a learned potential had quenched. A defect's structure is a minimum from a search about one site. It needn't be the lowest there, nor its charge the stable one. The cell has one defect for about 100 O, and a uniform background cancels any charge. Its O are matched to the perfect film's by the least movement, which also names any vacant site, and a distance from the defect is from the nearest of that site and its H. r²SCAN and LAK are meta-GGAs, and HSE06 is a screened hybrid. A quadrupole coupling, as NMR sees it, is C_Q = eQV_zz/h, where V_zz is the largest principal value in size of the electric field gradient at the nucleus, with the atoms at rest and no spin. η is that tensor's asymmetry, from 0 to 1, and near 1 the sign of C_Q means little. Q is 2.85783 for ²H, −25.58 for ¹⁷O, 772 for ¹¹⁵In, 107 for ⁷¹Ga and 122 for ⁶⁷Zn, in mb (Pyykkö, Mol. Phys. 116, 1328, 2018), the last good to 8%. The cores are frozen, so their polarisation is left out. The atoms described are any H, any hydroxyl's O, the nearest metal to any H on metal and, where electrons are trapped, the nearby metal or pair of metals whose spheres gain most s electrons in r²SCAN. Beside an H, those must also match the metals that hold the electrons in our DFT code. If that leaves no O or no metal, the most changed one is added, which is that within 4 Å whose 1s level the defect moves most, up or down. In, Ga and Zn count as bonded to O within 2.65, 2.35 and 2.5 Å, and to H within 2.45, 2.2 and 2.25, and H to O within 1.3. Against PySCF's r²SCAN with all electrons in 11 small molecules, the gradients at In, Ga and Zn were on average 10 to 12% too small with the usual potentials, and 2 to 4% with semicore ones, which free the next s and p shells. With either they were about 4% too small at O, and 3% too large at H. In four cells of amorphous InGaZnO₄, semicore potentials raised In's by 10%, Ga's by 9% and Zn's by 4%. No value here is corrected for that. In five defects' cells with the usual potentials, a cutoff of 600 eV or four k-points moved an element's in r²SCAN by under 1% on average. No larger cell was tried, and no second code has repeated a film. Against seven measured couplings of Zn, Ga and O in crystalline oxides and hydroxides, r²SCAN's median miss was 20%, which misses our bar of 15%, LAK's 20% and HSE06's 18%. r²SCAN's were 20 to 26% too small at three Ga, 43% at the one Zn, and up to 17% too large at three O. With semicore potentials, which we tried afterwards, its median miss was 18%. We found none at In or H, or in a film. Sites with no such form, which can be most of them, give no value. Two sites that lead to one form count once, and a quantity is over those that have it in all its methods. The methods share their atoms, so they can agree on a difference that is only the sample's scatter."], "members": [{"member": "In:Ga:Zn = 2:1:3, cooled at 10 K/ps", "note": "Over 7 values, with a standard error of about 0.005. In 1, the form leaves a lasting rearrangement of the film.", "r²SCAN": 0.053, "LAK": 0.055, "HSE06": 0.054}, {"member": "In:Ga:Zn = 5:1:3, cooled at 10 K/ps", "note": "Over 6 values, with a standard error of about 0.004. In 1, the form leaves a lasting rearrangement of the film.", "r²SCAN": 0.052, "LAK": 0.054, "HSE06": 0.053}], "agreement": {"margin": 0.007, "all methods": {"on_each_member's_sign": {"agree": 2, "disagree": 0}, "on_each_pair's_order": {"agree": 0, "disagree": 0, "too_close_to_tell": 1}}, "LAK against r²SCAN": {"on_each_member's_sign": {"agree": 2, "disagree": 0}, "on_each_pair's_order": {"agree": 0, "disagree": 0, "too_close_to_tell": 1}, "mean_difference": 0.002, "mean_absolute_difference_as_percent_of_the_mean_size": 3.8, "mean_absolute_difference_in_changes_between_members_as_percent_of_their_mean_size": null}, "HSE06 against r²SCAN": {"on_each_member's_sign": {"agree": 2, "disagree": 0}, "on_each_pair's_order": {"agree": 0, "disagree": 0, "too_close_to_tell": 1}, "mean_difference": 0.001, "mean_absolute_difference_as_percent_of_the_mean_size": 1.9, "mean_absolute_difference_in_changes_between_members_as_percent_of_their_mean_size": null}}}, {"quantity": "the mean over a film of the size of ²H's C_Q at an H on metal at charge 0, in MHz", "methods_and_checks": ["Plane-wave PAW DFT in VASP 6.6.1, with the potentials In_d, Ga_d_GW, Zn, O and H, at 450 eV, in a periodic amorphous cell of about 72 metal atoms, made self-consistent at the one k-point (¼, ¼, ¼). Each run begins with a rough one in PBEsol, which in a charged cell gives a BRMIX warning, as it starts from neutral atoms. Every run is a single point at a structure that r²SCAN relaxed in our DFT code, in a cell that a learned potential had quenched. A defect's structure is a minimum from a search about one site. It needn't be the lowest there, nor its charge the stable one. The cell has one defect for about 100 O, and a uniform background cancels any charge. Its O are matched to the perfect film's by the least movement, which also names any vacant site, and a distance from the defect is from the nearest of that site and its H. r²SCAN and LAK are meta-GGAs, and HSE06 is a screened hybrid. A quadrupole coupling, as NMR sees it, is C_Q = eQV_zz/h, where V_zz is the largest principal value in size of the electric field gradient at the nucleus, with the atoms at rest and no spin. η is that tensor's asymmetry, from 0 to 1, and near 1 the sign of C_Q means little. Q is 2.85783 for ²H, −25.58 for ¹⁷O, 772 for ¹¹⁵In, 107 for ⁷¹Ga and 122 for ⁶⁷Zn, in mb (Pyykkö, Mol. Phys. 116, 1328, 2018), the last good to 8%. The cores are frozen, so their polarisation is left out. The atoms described are any H, any hydroxyl's O, the nearest metal to any H on metal and, where electrons are trapped, the nearby metal or pair of metals whose spheres gain most s electrons in r²SCAN. Beside an H, those must also match the metals that hold the electrons in our DFT code. If that leaves no O or no metal, the most changed one is added, which is that within 4 Å whose 1s level the defect moves most, up or down. In, Ga and Zn count as bonded to O within 2.65, 2.35 and 2.5 Å, and to H within 2.45, 2.2 and 2.25, and H to O within 1.3. Against PySCF's r²SCAN with all electrons in 11 small molecules, the gradients at In, Ga and Zn were on average 10 to 12% too small with the usual potentials, and 2 to 4% with semicore ones, which free the next s and p shells. With either they were about 4% too small at O, and 3% too large at H. In four cells of amorphous InGaZnO₄, semicore potentials raised In's by 10%, Ga's by 9% and Zn's by 4%. No value here is corrected for that. In five defects' cells with the usual potentials, a cutoff of 600 eV or four k-points moved an element's in r²SCAN by under 1% on average. No larger cell was tried, and no second code has repeated a film. Against seven measured couplings of Zn, Ga and O in crystalline oxides and hydroxides, r²SCAN's median miss was 20%, which misses our bar of 15%, LAK's 20% and HSE06's 18%. r²SCAN's were 20 to 26% too small at three Ga, 43% at the one Zn, and up to 17% too large at three O. With semicore potentials, which we tried afterwards, its median miss was 18%. We found none at In or H, or in a film. Sites with no such form, which can be most of them, give no value. Two sites that lead to one form count once, and a quantity is over those that have it in all its methods. The methods share their atoms, so they can agree on a difference that is only the sample's scatter."], "members": [{"member": "In:Ga:Zn = 2:1:3, cooled at 10 K/ps", "note": "Over 14 values, with a standard error of about 0.004.", "r²SCAN": 0.059, "LAK": 0.061, "HSE06": 0.06}, {"member": "In:Ga:Zn = 5:1:3, cooled at 10 K/ps", "note": "Over 12 values, with a standard error of about 0.004. In 2, the form leaves a lasting rearrangement of the film.", "r²SCAN": 0.055, "LAK": 0.058, "HSE06": 0.057}], "agreement": {"margin": 0.006, "all methods": {"on_each_member's_sign": {"agree": 2, "disagree": 0}, "on_each_pair's_order": {"agree": 0, "disagree": 0, "too_close_to_tell": 1}}, "LAK against r²SCAN": {"on_each_member's_sign": {"agree": 2, "disagree": 0}, "on_each_pair's_order": {"agree": 0, "disagree": 0, "too_close_to_tell": 1}, "mean_difference": 0.0025, "mean_absolute_difference_as_percent_of_the_mean_size": 4.4, "mean_absolute_difference_in_changes_between_members_as_percent_of_their_mean_size": null}, "HSE06 against r²SCAN": {"on_each_member's_sign": {"agree": 2, "disagree": 0}, "on_each_pair's_order": {"agree": 0, "disagree": 0, "too_close_to_tell": 1}, "mean_difference": 0.0015, "mean_absolute_difference_as_percent_of_the_mean_size": 2.6, "mean_absolute_difference_in_changes_between_members_as_percent_of_their_mean_size": null}}}, {"quantity": "the mean over a film of the size of ¹¹⁵In's C_Q at the nearest metal to an H on metal at charge +2, in MHz", "methods_and_checks": ["Plane-wave PAW DFT in VASP 6.6.1, with the potentials In_d, Ga_d_GW, Zn, O and H, at 450 eV, in a periodic amorphous cell of about 72 metal atoms, made self-consistent at the one k-point (¼, ¼, ¼). Each run begins with a rough one in PBEsol, which in a charged cell gives a BRMIX warning, as it starts from neutral atoms. Every run is a single point at a structure that r²SCAN relaxed in our DFT code, in a cell that a learned potential had quenched. A defect's structure is a minimum from a search about one site. It needn't be the lowest there, nor its charge the stable one. The cell has one defect for about 100 O, and a uniform background cancels any charge. Its O are matched to the perfect film's by the least movement, which also names any vacant site, and a distance from the defect is from the nearest of that site and its H. r²SCAN and LAK are meta-GGAs, and HSE06 is a screened hybrid. A quadrupole coupling, as NMR sees it, is C_Q = eQV_zz/h, where V_zz is the largest principal value in size of the electric field gradient at the nucleus, with the atoms at rest and no spin. η is that tensor's asymmetry, from 0 to 1, and near 1 the sign of C_Q means little. Q is 2.85783 for ²H, −25.58 for ¹⁷O, 772 for ¹¹⁵In, 107 for ⁷¹Ga and 122 for ⁶⁷Zn, in mb (Pyykkö, Mol. Phys. 116, 1328, 2018), the last good to 8%. The cores are frozen, so their polarisation is left out. The atoms described are any H, any hydroxyl's O, the nearest metal to any H on metal and, where electrons are trapped, the nearby metal or pair of metals whose spheres gain most s electrons in r²SCAN. Beside an H, those must also match the metals that hold the electrons in our DFT code. If that leaves no O or no metal, the most changed one is added, which is that within 4 Å whose 1s level the defect moves most, up or down. In, Ga and Zn count as bonded to O within 2.65, 2.35 and 2.5 Å, and to H within 2.45, 2.2 and 2.25, and H to O within 1.3. Against PySCF's r²SCAN with all electrons in 11 small molecules, the gradients at In, Ga and Zn were on average 10 to 12% too small with the usual potentials, and 2 to 4% with semicore ones, which free the next s and p shells. With either they were about 4% too small at O, and 3% too large at H. In four cells of amorphous InGaZnO₄, semicore potentials raised In's by 10%, Ga's by 9% and Zn's by 4%. No value here is corrected for that. In five defects' cells with the usual potentials, a cutoff of 600 eV or four k-points moved an element's in r²SCAN by under 1% on average. No larger cell was tried, and no second code has repeated a film. Against seven measured couplings of Zn, Ga and O in crystalline oxides and hydroxides, r²SCAN's median miss was 20%, which misses our bar of 15%, LAK's 20% and HSE06's 18%. r²SCAN's were 20 to 26% too small at three Ga, 43% at the one Zn, and up to 17% too large at three O. With semicore potentials, which we tried afterwards, its median miss was 18%. We found none at In or H, or in a film. Sites with no such form, which can be most of them, give no value. Two sites that lead to one form count once, and a quantity is over those that have it in all its methods. The methods share their atoms, so they can agree on a difference that is only the sample's scatter."], "members": [{"member": "In:Ga:Zn = 2:1:3, cooled at 10 K/ps", "note": "Over 4 values, with a standard error of about 54. In 1, the form leaves a lasting rearrangement of the film.", "r²SCAN": 299.0, "LAK": 297.0, "HSE06": 313.0}, {"member": "In:Ga:Zn = 5:1:3, cooled at 10 K/ps", "note": "Over 5 values, with a standard error of about 25. In 1, the form leaves a lasting rearrangement of the film.", "r²SCAN": 235.0, "LAK": 234.0, "HSE06": 247.0}], "agreement": {"margin": 76.0, "all methods": {"on_each_member's_sign": {"agree": 2, "disagree": 0}, "on_each_pair's_order": {"agree": 0, "disagree": 0, "too_close_to_tell": 1}}, "LAK against r²SCAN": {"on_each_member's_sign": {"agree": 2, "disagree": 0}, "on_each_pair's_order": {"agree": 0, "disagree": 0, "too_close_to_tell": 1}, "mean_difference": -1.5, "mean_absolute_difference_as_percent_of_the_mean_size": 0.6, "mean_absolute_difference_in_changes_between_members_as_percent_of_their_mean_size": null}, "HSE06 against r²SCAN": {"on_each_member's_sign": {"agree": 2, "disagree": 0}, "on_each_pair's_order": {"agree": 0, "disagree": 0, "too_close_to_tell": 1}, "mean_difference": 13.0, "mean_absolute_difference_as_percent_of_the_mean_size": 4.9, "mean_absolute_difference_in_changes_between_members_as_percent_of_their_mean_size": null}}}, {"quantity": "the mean over a film of the size of ¹¹⁵In's C_Q at the nearest metal to an H on metal at charge 0, in MHz", "methods_and_checks": ["Plane-wave PAW DFT in VASP 6.6.1, with the potentials In_d, Ga_d_GW, Zn, O and H, at 450 eV, in a periodic amorphous cell of about 72 metal atoms, made self-consistent at the one k-point (¼, ¼, ¼). Each run begins with a rough one in PBEsol, which in a charged cell gives a BRMIX warning, as it starts from neutral atoms. Every run is a single point at a structure that r²SCAN relaxed in our DFT code, in a cell that a learned potential had quenched. A defect's structure is a minimum from a search about one site. It needn't be the lowest there, nor its charge the stable one. The cell has one defect for about 100 O, and a uniform background cancels any charge. Its O are matched to the perfect film's by the least movement, which also names any vacant site, and a distance from the defect is from the nearest of that site and its H. r²SCAN and LAK are meta-GGAs, and HSE06 is a screened hybrid. A quadrupole coupling, as NMR sees it, is C_Q = eQV_zz/h, where V_zz is the largest principal value in size of the electric field gradient at the nucleus, with the atoms at rest and no spin. η is that tensor's asymmetry, from 0 to 1, and near 1 the sign of C_Q means little. Q is 2.85783 for ²H, −25.58 for ¹⁷O, 772 for ¹¹⁵In, 107 for ⁷¹Ga and 122 for ⁶⁷Zn, in mb (Pyykkö, Mol. Phys. 116, 1328, 2018), the last good to 8%. The cores are frozen, so their polarisation is left out. The atoms described are any H, any hydroxyl's O, the nearest metal to any H on metal and, where electrons are trapped, the nearby metal or pair of metals whose spheres gain most s electrons in r²SCAN. Beside an H, those must also match the metals that hold the electrons in our DFT code. If that leaves no O or no metal, the most changed one is added, which is that within 4 Å whose 1s level the defect moves most, up or down. In, Ga and Zn count as bonded to O within 2.65, 2.35 and 2.5 Å, and to H within 2.45, 2.2 and 2.25, and H to O within 1.3. Against PySCF's r²SCAN with all electrons in 11 small molecules, the gradients at In, Ga and Zn were on average 10 to 12% too small with the usual potentials, and 2 to 4% with semicore ones, which free the next s and p shells. With either they were about 4% too small at O, and 3% too large at H. In four cells of amorphous InGaZnO₄, semicore potentials raised In's by 10%, Ga's by 9% and Zn's by 4%. No value here is corrected for that. In five defects' cells with the usual potentials, a cutoff of 600 eV or four k-points moved an element's in r²SCAN by under 1% on average. No larger cell was tried, and no second code has repeated a film. Against seven measured couplings of Zn, Ga and O in crystalline oxides and hydroxides, r²SCAN's median miss was 20%, which misses our bar of 15%, LAK's 20% and HSE06's 18%. r²SCAN's were 20 to 26% too small at three Ga, 43% at the one Zn, and up to 17% too large at three O. With semicore potentials, which we tried afterwards, its median miss was 18%. We found none at In or H, or in a film. Sites with no such form, which can be most of them, give no value. Two sites that lead to one form count once, and a quantity is over those that have it in all its methods. The methods share their atoms, so they can agree on a difference that is only the sample's scatter."], "members": [{"member": "In:Ga:Zn = 2:1:3, cooled at 10 K/ps", "note": "Over 7 values, with a standard error of about 44.", "r²SCAN": 235.0, "LAK": 235.0, "HSE06": 245.0}, {"member": "In:Ga:Zn = 5:1:3, cooled at 10 K/ps", "note": "Over 8 values, with a standard error of about 36. In 1, the form leaves a lasting rearrangement of the film.", "r²SCAN": 259.0, "LAK": 258.0, "HSE06": 272.0}], "agreement": {"margin": 62.0, "all methods": {"on_each_member's_sign": {"agree": 2, "disagree": 0}, "on_each_pair's_order": {"agree": 0, "disagree": 0, "too_close_to_tell": 1}}, "LAK against r²SCAN": {"on_each_member's_sign": {"agree": 2, "disagree": 0}, "on_each_pair's_order": {"agree": 0, "disagree": 0, "too_close_to_tell": 1}, "mean_difference": -0.5, "mean_absolute_difference_as_percent_of_the_mean_size": 0.2, "mean_absolute_difference_in_changes_between_members_as_percent_of_their_mean_size": null}, "HSE06 against r²SCAN": {"on_each_member's_sign": {"agree": 2, "disagree": 0}, "on_each_pair's_order": {"agree": 0, "disagree": 0, "too_close_to_tell": 1}, "mean_difference": 11.5, "mean_absolute_difference_as_percent_of_the_mean_size": 4.7, "mean_absolute_difference_in_changes_between_members_as_percent_of_their_mean_size": null}}}, {"quantity": "the mean over a film of the size of ¹⁷O's C_Q at a hydroxyl's O at charge +2, in MHz", "methods_and_checks": ["Plane-wave PAW DFT in VASP 6.6.1, with the potentials In_d, Ga_d_GW, Zn, O and H, at 450 eV, in a periodic amorphous cell of about 72 metal atoms, made self-consistent at the one k-point (¼, ¼, ¼). Each run begins with a rough one in PBEsol, which in a charged cell gives a BRMIX warning, as it starts from neutral atoms. Every run is a single point at a structure that r²SCAN relaxed in our DFT code, in a cell that a learned potential had quenched. A defect's structure is a minimum from a search about one site. It needn't be the lowest there, nor its charge the stable one. The cell has one defect for about 100 O, and a uniform background cancels any charge. Its O are matched to the perfect film's by the least movement, which also names any vacant site, and a distance from the defect is from the nearest of that site and its H. r²SCAN and LAK are meta-GGAs, and HSE06 is a screened hybrid. A quadrupole coupling, as NMR sees it, is C_Q = eQV_zz/h, where V_zz is the largest principal value in size of the electric field gradient at the nucleus, with the atoms at rest and no spin. η is that tensor's asymmetry, from 0 to 1, and near 1 the sign of C_Q means little. Q is 2.85783 for ²H, −25.58 for ¹⁷O, 772 for ¹¹⁵In, 107 for ⁷¹Ga and 122 for ⁶⁷Zn, in mb (Pyykkö, Mol. Phys. 116, 1328, 2018), the last good to 8%. The cores are frozen, so their polarisation is left out. The atoms described are any H, any hydroxyl's O, the nearest metal to any H on metal and, where electrons are trapped, the nearby metal or pair of metals whose spheres gain most s electrons in r²SCAN. Beside an H, those must also match the metals that hold the electrons in our DFT code. If that leaves no O or no metal, the most changed one is added, which is that within 4 Å whose 1s level the defect moves most, up or down. In, Ga and Zn count as bonded to O within 2.65, 2.35 and 2.5 Å, and to H within 2.45, 2.2 and 2.25, and H to O within 1.3. Against PySCF's r²SCAN with all electrons in 11 small molecules, the gradients at In, Ga and Zn were on average 10 to 12% too small with the usual potentials, and 2 to 4% with semicore ones, which free the next s and p shells. With either they were about 4% too small at O, and 3% too large at H. In four cells of amorphous InGaZnO₄, semicore potentials raised In's by 10%, Ga's by 9% and Zn's by 4%. No value here is corrected for that. In five defects' cells with the usual potentials, a cutoff of 600 eV or four k-points moved an element's in r²SCAN by under 1% on average. No larger cell was tried, and no second code has repeated a film. Against seven measured couplings of Zn, Ga and O in crystalline oxides and hydroxides, r²SCAN's median miss was 20%, which misses our bar of 15%, LAK's 20% and HSE06's 18%. r²SCAN's were 20 to 26% too small at three Ga, 43% at the one Zn, and up to 17% too large at three O. With semicore potentials, which we tried afterwards, its median miss was 18%. We found none at In or H, or in a film. Sites with no such form, which can be most of them, give no value. Two sites that lead to one form count once, and a quantity is over those that have it in all its methods. The methods share their atoms, so they can agree on a difference that is only the sample's scatter."], "members": [{"member": "In:Ga:Zn = 2:1:3, cooled at 10 K/ps", "note": "Over 7 values, with a standard error of about 0.54. In 1, the form leaves a lasting rearrangement of the film.", "r²SCAN": 4.94, "LAK": 5.19, "HSE06": 4.99}, {"member": "In:Ga:Zn = 5:1:3, cooled at 10 K/ps", "note": "Over 6 values, with a standard error of about 0.38. In 1, the form leaves a lasting rearrangement of the film.", "r²SCAN": 4.68, "LAK": 4.99, "HSE06": 4.69}], "agreement": {"margin": 0.77, "all methods": {"on_each_member's_sign": {"agree": 2, "disagree": 0}, "on_each_pair's_order": {"agree": 0, "disagree": 0, "too_close_to_tell": 1}}, "LAK against r²SCAN": {"on_each_member's_sign": {"agree": 2, "disagree": 0}, "on_each_pair's_order": {"agree": 0, "disagree": 0, "too_close_to_tell": 1}, "mean_difference": 0.28, "mean_absolute_difference_as_percent_of_the_mean_size": 5.8, "mean_absolute_difference_in_changes_between_members_as_percent_of_their_mean_size": null}, "HSE06 against r²SCAN": {"on_each_member's_sign": {"agree": 2, "disagree": 0}, "on_each_pair's_order": {"agree": 0, "disagree": 0, "too_close_to_tell": 1}, "mean_difference": 0.03, "mean_absolute_difference_as_percent_of_the_mean_size": 0.6, "mean_absolute_difference_in_changes_between_members_as_percent_of_their_mean_size": null}}}, {"quantity": "the mean over a film of the size of ¹⁷O's C_Q at the most changed O within 4 Å at charge 0, in MHz", "methods_and_checks": ["Plane-wave PAW DFT in VASP 6.6.1, with the potentials In_d, Ga_d_GW, Zn, O and H, at 450 eV, in a periodic amorphous cell of about 72 metal atoms, made self-consistent at the one k-point (¼, ¼, ¼). Each run begins with a rough one in PBEsol, which in a charged cell gives a BRMIX warning, as it starts from neutral atoms. Every run is a single point at a structure that r²SCAN relaxed in our DFT code, in a cell that a learned potential had quenched. A defect's structure is a minimum from a search about one site. It needn't be the lowest there, nor its charge the stable one. The cell has one defect for about 100 O, and a uniform background cancels any charge. Its O are matched to the perfect film's by the least movement, which also names any vacant site, and a distance from the defect is from the nearest of that site and its H. r²SCAN and LAK are meta-GGAs, and HSE06 is a screened hybrid. A quadrupole coupling, as NMR sees it, is C_Q = eQV_zz/h, where V_zz is the largest principal value in size of the electric field gradient at the nucleus, with the atoms at rest and no spin. η is that tensor's asymmetry, from 0 to 1, and near 1 the sign of C_Q means little. Q is 2.85783 for ²H, −25.58 for ¹⁷O, 772 for ¹¹⁵In, 107 for ⁷¹Ga and 122 for ⁶⁷Zn, in mb (Pyykkö, Mol. Phys. 116, 1328, 2018), the last good to 8%. The cores are frozen, so their polarisation is left out. The atoms described are any H, any hydroxyl's O, the nearest metal to any H on metal and, where electrons are trapped, the nearby metal or pair of metals whose spheres gain most s electrons in r²SCAN. Beside an H, those must also match the metals that hold the electrons in our DFT code. If that leaves no O or no metal, the most changed one is added, which is that within 4 Å whose 1s level the defect moves most, up or down. In, Ga and Zn count as bonded to O within 2.65, 2.35 and 2.5 Å, and to H within 2.45, 2.2 and 2.25, and H to O within 1.3. Against PySCF's r²SCAN with all electrons in 11 small molecules, the gradients at In, Ga and Zn were on average 10 to 12% too small with the usual potentials, and 2 to 4% with semicore ones, which free the next s and p shells. With either they were about 4% too small at O, and 3% too large at H. In four cells of amorphous InGaZnO₄, semicore potentials raised In's by 10%, Ga's by 9% and Zn's by 4%. No value here is corrected for that. In five defects' cells with the usual potentials, a cutoff of 600 eV or four k-points moved an element's in r²SCAN by under 1% on average. No larger cell was tried, and no second code has repeated a film. Against seven measured couplings of Zn, Ga and O in crystalline oxides and hydroxides, r²SCAN's median miss was 20%, which misses our bar of 15%, LAK's 20% and HSE06's 18%. r²SCAN's were 20 to 26% too small at three Ga, 43% at the one Zn, and up to 17% too large at three O. With semicore potentials, which we tried afterwards, its median miss was 18%. We found none at In or H, or in a film. Sites with no such form, which can be most of them, give no value. Two sites that lead to one form count once, and a quantity is over those that have it in all its methods. The methods share their atoms, so they can agree on a difference that is only the sample's scatter."], "members": [{"member": "In:Ga:Zn = 2:1:3, cooled at 10 K/ps", "note": "Over 7 values, with a standard error of about 0.38.", "r²SCAN": 3.04, "LAK": 2.88, "HSE06": 3.18}, {"member": "In:Ga:Zn = 5:1:3, cooled at 10 K/ps", "note": "Over 6 values, with a standard error of about 0.49. In 1, the form leaves a lasting rearrangement of the film.", "r²SCAN": 3.24, "LAK": 3.08, "HSE06": 3.38}], "agreement": {"margin": 0.69, "all methods": {"on_each_member's_sign": {"agree": 2, "disagree": 0}, "on_each_pair's_order": {"agree": 0, "disagree": 0, "too_close_to_tell": 1}}, "LAK against r²SCAN": {"on_each_member's_sign": {"agree": 2, "disagree": 0}, "on_each_pair's_order": {"agree": 0, "disagree": 0, "too_close_to_tell": 1}, "mean_difference": -0.16, "mean_absolute_difference_as_percent_of_the_mean_size": 5.1, "mean_absolute_difference_in_changes_between_members_as_percent_of_their_mean_size": null}, "HSE06 against r²SCAN": {"on_each_member's_sign": {"agree": 2, "disagree": 0}, "on_each_pair's_order": {"agree": 0, "disagree": 0, "too_close_to_tell": 1}, "mean_difference": 0.14, "mean_absolute_difference_as_percent_of_the_mean_size": 4.5, "mean_absolute_difference_in_changes_between_members_as_percent_of_their_mean_size": null}}}]}